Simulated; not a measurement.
{"reaction": "Mo(tBu)F5 → MoF5 + tBu", "what": "Loss of tBu from (tert-butyl)pentafluoromolybdenum as a radical, in the gas", "ligands": {"tBu": "tert-butyl"}, "about": "Each species is calculated as one uncharged molecule in vacuum, in its lowest form found, whatever its form in a real solid, liquid or vapour. Molecules are chosen to fill series, and some have never been made.", "series": ["Loss of X from MoF5X as a radical, in the gas"], "method": {"program": "The DFT code, in Gaussian basis sets, with all electrons and scalar relativity (X2C).", "structures": "Shapes, conformers and spins were searched with the learned potential OrbMol-v2. The lowest few of each spin were then relaxed in PBE0-D3(BJ), which also gave the harmonic vibrations. That used x2c-TZVPPall on C and H, and the energies' basis on other atoms.", "energies": "Single points on those structures, each with a search for lower electronic states, in x2c-TZVPPall (quadruple zeta from K on) with added diffuse functions, and with no counterpoise correction. Open shells are unrestricted, and so is a singlet where that lowers it. Each species has the spin that is lowest in ωB97M-V, which is the main method. ωB97M(2) is a double hybrid. Its second-order term can fail badly for a partly filled d shell, above all in the first row.", "CCSD(T)": "On restricted Hartree–Fock orbitals, in x2c-TZVPPall, plus MP2's change on going to x2c-QZVPPall with added diffuse functions. Hf to Hg instead have cc-pwCVTZ-PP and cc-pwCVQZ-PP, with core potentials. The valence is correlated, with any shells just under it, and the rest is frozen. It isn't extrapolated to a complete basis.", "thermal_terms": "An ideal gas at 1 bar, of rigid rotors with PBE0-D3(BJ)'s unscaled harmonic vibrations. The entropy of modes under about 100 cm⁻¹ is damped by Grimme's formula. Only one conformer counts, so entropies and free energies of floppy molecules are rough. All the methods share these terms, and the spin–orbit shift.", "charges_and_bond_orders": "Intrinsic charges and spin populations come from the DFT code's own form of intrinsic atomic orbitals, and bond orders are Wiberg–Mayer indices in similar orbitals.", "spin_orbit_coupling": "Its shift is that of self-consistent two-component PBE0, in a triple-zeta basis with spin–orbit core potentials on heavy atoms. A light degenerate radical has its first-order lowering instead, and a free F, Cl or Br atom has its hydride's shift plus that lowering (an atom's from the DFT code's built-in PBE atom)."}, "check_against_measurements": "On 30 measured transition metals' bond enthalpies (nearly all to F, Cl or methyl, and none of them to Zr or Hf), ωB97M-V is off by a mean of 18 kJ/mol (4.8%), and passes the marks that were set beforehand. Its changes between like molecules are 23% off, and 47 of the 49 clear ones have the right sign. The other methods' mean errors are PBE0-D3(BJ) 3.7%, r²SCAN-D4 6.2%, ωB97M(2) 5.3%, CCSD(T) 3.8% on 25. CCSD(T)'s leaves out 1 case with a free Cu atom or opposed spins, withheld by a rule made after this check showed that such values can be far off.", "check_of_the_search": "Of 139 random reactions that were searched again, with 2.5 times the effort and other random starts, 0 of 263 species and 2 of 32 saddles came out over 4 kJ/mol lower. The largest fall in a barrier was 41 kJ/mol (13%). The reaction enthalpies moved by a mean of 0.1 kJ/mol (0.04%). That leaves out 1 whose repeat hadn't ended.", "doubts": ["Some of these results are doubtful; see the notes after them."], "products_less_reactants": {"enthalpy_at_298_K_kJ_per_mol": {"ωB97M-V": 88.4, "PBE0-D3(BJ)": 85.5, "r²SCAN-D4": 109.2, "ωB97M(2)": 107.7, "CCSD(T)": 117.3}, "agreement": "The 5 values agree on its sign. They span 32 kJ/mol, or 36% of ωB97M-V's.", "its_parts_kJ_per_mol": {"ωB97M-V electronic energy": 101.2, "spin–orbit shift": -1.0, "PBE0-D3(BJ) zero-point energy": -16.5, "heating to 298 K": 4.6}, "PBE0-D3(BJ)_entropy_at_298_K_J_per_mol_K": 213, "ωB97M-V_Gibbs_energy_at_1_bar_kJ_per_mol": {"298 K": 25, "500 K": -18, "700 K": -59}, "D3(BJ)_dispersion's_part_of_PBE0's_value_kJ_per_mol": 21.8}, "the_broken_bond_in_PBE0-D3(BJ)": {"ligand": "tBu", "distances_Å": {"Mo–C": 2.198}, "bond_order": 0.76, "relaxed_force_constant_N_per_m": 159, "ligand's_intrinsic_charge_e": 0.05, "ligand's_Bader_charge_e": 0.07, "electronic_energy_to_part_the_unrelaxed_fragments_kJ_per_mol": 212, "their_relaxation_afterwards_kJ_per_mol": {"the rest": -89, "the ligand": -24}}, "repeat_with_ωB97M-V's_structures": {"reaction": {"enthalpy_at_298_K_kJ_per_mol": {"ωB97M-V": 88.9, "PBE0-D3(BJ)": 84.5, "r²SCAN-D4": 108.9, "ωB97M(2)": 108.1}, "change_from_the_first_kJ_per_mol": {"ωB97M-V electronic energy": 0.4, "zero-point energy": 0.0}}}, "ceilings_on_the_rate": {"method": "A rough ceiling, as no path was searched: the equilibrium constant, times the rate at which the two products would rejoin if every collision of hard spheres 5 Å across did so, and at most kT/h. A barrier to rejoining, a change of spin or the need to line up makes the real rate lower, perhaps by powers of ten. It's the forward rate alone, in the high-pressure limit, so a small molecule at a reactor's pressure can be far slower, and a surface far faster. The rates aren't checked against measurements, and an error of 10 kJ/mol changes one 8-fold at 300 °C. The methods share their entropies, whose error can be tenfold too, and isn't in the spread.", "200 °C": {"log10_of_the_rate_per_s": {"ωB97M-V": 11.1, "PBE0-D3(BJ)": 11.4, "r²SCAN-D4": 8.8, "ωB97M(2)": 8.9, "CCSD(T)": 7.9}, "spread_across_methods_in_powers_of_ten": 3.5, "in_ωB97M-V": {"set_by": "the products' parting", "ΔH_kJ_per_mol": 87, "log10_of_the_prefactor_of_exp(−ΔH/RT)_per_s": 20.7}}, "300 °C": {"log10_of_the_rate_per_s": {"ωB97M-V": 12.7, "PBE0-D3(BJ)": 13.0, "r²SCAN-D4": 10.8, "ωB97M(2)": 10.9, "CCSD(T)": 10.1}, "spread_across_methods_in_powers_of_ten": 2.9, "in_ωB97M-V": {"set_by": "the products' parting", "ΔH_kJ_per_mol": 85, "log10_of_the_prefactor_of_exp(−ΔH/RT)_per_s": 20.5}}, "400 °C": {"log10_of_the_rate_per_s": {"ωB97M-V": 13.1, "PBE0-D3(BJ)": 13.1, "r²SCAN-D4": 12.2, "ωB97M(2)": 12.3, "CCSD(T)": 11.6}, "spread_across_methods_in_powers_of_ten": 1.6, "at the cap that kT/h sets": ["ωB97M-V", "PBE0-D3(BJ)"]}}, "species": [{"species": "Mo(tBu)F5", "name": "(tert-butyl)pentafluoromolybdenum", "formula": "C4H9F5Mo", "spin": "singlet", "starts_relaxed": {"by the learned potential": 24, "by DFT, until clearly higher": 1}, "in_PBE0-D3(BJ)": {"bonds_to_the_centre": [{"ligand": "tBu", "count": 1, "distances_Å": {"Mo–C": 2.198}, "bond_order": 0.76, "relaxed_force_constant_N_per_m": 159, "ligand's_intrinsic_charge_e": 0.05}, {"ligand": "F", "count": 2, "distances_Å": {"Mo–F": 1.857}, "bond_order": 0.74, "relaxed_force_constant_N_per_m": 336, "ligand's_intrinsic_charge_e": -0.45}, {"ligand": "F", "count": 3, "distances_Å": {"Mo–F": 1.834}, "bond_order": 0.8, "relaxed_force_constant_N_per_m": 398, "ligand's_intrinsic_charge_e": -0.42}], "angles_degrees": {"C–Mo–F": [78, 80, 85, 119, 140], "F–Mo–F": [79, 80, 82, 84, 94, 121, 125, 147, 153]}, "centre's_charge_e": {"intrinsic": 2.13, "Bader": 2.88}, "dipole_moment_D": 3.98, "highest_filled_level_eV": -8.27, "orbital_gap_eV": 3.96, "zero_point_energy_kJ_per_mol": 351.4, "entropy_at_298_K_J_per_mol_K": 463, "strongest_harmonic_infrared_bands_[cm⁻¹,km/mol]": [[630, 70], [697, 174], [709, 204], [724, 238], [1154, 112]], "atoms_Å": "Mo 0.000 0.000 0.000; C 0.453 -0.209 -2.794; C -0.263 -1.166 -1.845; C -1.728 -1.302 -2.201; C 0.387 -2.525 -1.737; H 1.532 -0.202 -2.656; H 0.073 0.815 -2.736; H 0.241 -0.550 -3.814; H -2.220 -0.341 -2.334; H -2.272 -1.873 -1.451; H -1.789 -1.850 -3.148; H -0.076 -3.119 -0.946; H 1.458 -2.470 -1.561; H 0.223 -3.062 -2.678; F -1.322 -1.187 0.538; F 1.705 -0.588 -0.335; F 0.767 1.679 -0.095; F 0.463 -0.249 1.757; F -1.447 0.966 -0.588"}}, {"species": "MoF5", "name": "molybdenum pentafluoride", "formula": "F5Mo", "spin": "doublet", "⟨S²⟩_in_ωB97M-V": 0.752, "starts_relaxed": {"by the learned potential": 16, "by DFT, until clearly higher": 6}, "in_PBE0-D3(BJ)": {"bonds_to_the_centre": [{"ligand": "F", "count": 2, "distances_Å": {"Mo–F": 1.809}, "bond_order": 0.88, "relaxed_force_constant_N_per_m": 308, "ligand's_intrinsic_charge_e": -0.41}, {"ligand": "F", "count": 2, "distances_Å": {"Mo–F": 1.863}, "bond_order": 0.75, "relaxed_force_constant_N_per_m": 431, "ligand's_intrinsic_charge_e": -0.48}, {"ligand": "F", "count": 1, "distances_Å": {"Mo–F": 1.789}, "bond_order": 0.9, "relaxed_force_constant_N_per_m": 513, "ligand's_intrinsic_charge_e": -0.38}], "angles_degrees": {"F–Mo–F": [89, 90, 91, 111, 124, 178]}, "centre's_charge_e": {"intrinsic": 2.16, "Bader": 2.9}, "centre's_intrinsic_spin_population": 0.84, "dipole_moment_D": 0.72, "highest_filled_level_eV": -8.03, "orbital_gap_eV": 3.21, "zero_point_energy_kJ_per_mol": 29.0, "entropy_at_298_K_J_per_mol_K": 363, "strongest_harmonic_infrared_bands_[cm⁻¹,km/mol]": [[218, 48], [236, 8], [660, 242], [703, 349], [776, 226]], "atoms_Å": "Mo 0.000 0.000 0.000; F -1.335 -0.711 -0.993; F 1.244 -0.888 -1.066; F 0.786 1.570 -0.342; F -1.269 0.837 1.077; F 0.437 -1.081 1.383"}}, {"species": "tBu", "name": "tert-butyl radical", "formula": "C4H9", "smiles": "C[C](C)C", "spin": "doublet", "⟨S²⟩_in_ωB97M-V": 0.754}], "notes_on_the_results": {"doubts": ["ωB97M-V's reaction energy is 29 kJ/mol below CCSD(T)'s 130 (both electronic), so the main value is unsure."]}, "run_times": ["search over shapes, conformers and spins, with the learned potential OrbMol-v2, 3 runs (6 to 19 atoms): 9 to 110 s each on 4 vCPUs (AMD EPYC, Intel Xeon).", "PBE0-D3(BJ) relaxations and vibrations, in the DFT code (19 atoms): 304 s on 8 vCPUs (AMD EPYC).", "single points in four functionals, with PBE0's charges and bond orders, in the DFT code, 2 runs (19 atoms): 247 to 677 s each on 8 vCPUs (AMD EPYC, Intel Xeon).", "PBE0-D3(BJ) relaxations and vibrations, in the DFT code, 2 runs (6 to 13 atoms): 42 to 1,062 s each on 4 vCPUs (AMD EPYC).", "single points in four functionals, with PBE0's charges and bond orders, in the DFT code, 4 runs (6 to 13 atoms): 39 to 119 s each on 4 vCPUs (AMD EPYC).", "PBE0 single points without and with spin–orbit coupling, in the DFT code (19 atoms): 25 s on 8 vCPUs (AMD EPYC).", "CCSD(T) in a triple-zeta basis, and MP2 in a quadruple-zeta one, in the DFT code (19 atoms): 29 s on one H100.", "PBE0 single points without and with spin–orbit coupling, in the DFT code, 2 runs (6 to 13 atoms): 26 to 39 s each on 4 vCPUs (AMD EPYC).", "CCSD(T) in a triple-zeta basis, and MP2 in a quadruple-zeta one, in the DFT code, 2 runs (6 to 13 atoms): 83 to 428 s each on 8 vCPUs (AMD EPYC).", "PBE0-D3(BJ) single points of the two unrelaxed fragments, in the DFT code (6 atoms): 8 s on 8 vCPUs (AMD EPYC).", "ωB97M-V relaxation and vibrations, in the DFT code (19 atoms): 526 s on 16 vCPUs (Intel Xeon).", "ωB97M-V relaxation and vibrations, in the DFT code, 2 runs (6 to 13 atoms): 76 to 554 s each on 8 vCPUs (AMD EPYC)."]}